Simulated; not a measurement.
{"formula": "NaInSe2", "space_group": "R-3m", "property": "the gap in a hybrid made for molecules, with unscreened exchange at long range", "method": {"name": "a long-range corrected hybrid, starting from the crystal as relaxed in r²SCAN", "program": "dft", "settings": {"hybrid": "LC-wPBE"}, "run_in": "LC-ωPBE", "as_run": ["The DFT code calculated the crystal as relaxed in r²SCAN, with no atom moved, in LC-ωPBE, which has no exact exchange at short range and 100% at long range, on PBE."], "in_general": "CAM-B3LYP (Yanai et al., 2004) and LC-ωPBE (Vydrov and Scuseria, 2006) lack a crystal's screening. Spin–orbit coupling and zero-point motion are left out. Allowing for those, in our tests CAM-B3LYP's gaps were 1 to 3 eV too wide in semiconductors and main-group oxides, and LC-ωPBE's 4 to 5, reaching 5 and 7 with partly filled d shells. CAM-B3LYP was within about 1 eV in alkali halides and alkaline-earth fluorides. The DFT code gives the levels and the moments. Our own scripts find the band edges, taking levels between the k-mesh's points from a like hybrid of shorter range."}, "notes": ["The DFT code calculated the crystal as relaxed in r²SCAN, with no atom moved, in LC-ωPBE, which has no exact exchange at short range and 100% at long range, on PBE."], "structure": {"cell": {"a": 3.997, "c": 20.88}, "sites": [["Na", "3a", 0, 0, 0], ["In", "3b", 0, 0, 0.5], ["Se", "6c", 0, 0, 0.2406]], "relaxed_in": "r²SCAN", "starting_structure": "a measured one from the Crystallography Open Database"}, "values": {"band_gap_by_LC-ωPBE_in_eV": 6.25}, "notes_on_the_results": {"notes": ["Band gap (LC-ωPBE): 6.25 eV, indirect, from a point near k = (0, 0.13, 1.04) to the zone-boundary point k = (0, 0.5, 1). The least direct gap is 6.53 eV, at Γ. r²SCAN's own gap is 1.49 eV, and its least direct gap is 1.74 eV. Here k is in the reciprocal axes of the conventional cell."]}, "run_times": {"this_calculation": ["LC-ωPBE single point (4 atoms, 196 k-points): 73 s on 16 vCPUs (AMD EPYC).", "The DFT code, double-range-separated hybrid single point with band energies (4 atoms, 196 k-points, bands at 3 k-points): 41 s on 16 vCPUs (AMD EPYC).", "Together these used 30 vCPU-minutes."]}}